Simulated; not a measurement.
{"formula": "AgNpBr6", "space_group": "C2/m", "property": "electric field gradients and quadrupole couplings", "method": {"name": "r²SCAN+rVV10", "program": "dft", "known_error": "In our tests on 74 crystals, none a known magnet or with a U, 83 quadrupole couplings lay typically 10% from the measured ones, but small ones can be far off, and in four salts with nearly degenerate d orbitals Fe's Mössbauer splittings were mostly 1.6 to 3 times too large."}, "notes": ["The gradients are for atoms at rest. Vzz is the tensor's principal value of largest size. A coupling is the size of eQVzz/h, for the isotope's tabulated quadrupole moment Q (Stone, IAEA, INDC(NDS)-0833, 2021). A site's number counts its element's sites in the structure's order.", "Spin–orbit coupling is left out, which can move the gradients at and beside Np. In our tests it moved some heavy elements' by next to nothing, and Bi's in Bi₂Se₃ by over half.", "The gradients are those of the magnetic state, whose order, uneven filling of the orbitals or slight distortion can give a site a gradient or an asymmetry that the structure's symmetry forbids. Where it makes a site's atoms differ, the largest is given. An NQR line leaves out the hyperfine field of that order, which would split it.", "The remaining notes are on the crystal's structure and ground state.", "A partly filled 5f shell has several states in r²SCAN, and a calculation can end in one that is up to 0.1 eV per atom above the lowest, with another gap and another ranking of the magnetic orders.", "The ground state's moments on neptunium are the spins alone, without the orbital moments that spin–orbit coupling brings. The real moments on neptunium, and their order, may be quite different, or they may vanish.", "r²SCAN puts the filled 5f levels of neptunium too high and the empty ones too low, so the real gap may be much wider than r²SCAN's, as it was by 1.5 to 2 eV in our tests of three dioxides.", "r²SCAN+rVV10 can choose the wrong magnetic order, or give one to a crystal that really has none."], "caution": "Some of these results are doubtful; see the notes after them.", "structure": {"cell": {"a": 6.869, "b": 11.502, "c": 6.908, "beta": 112.78}, "sites": [["Ag", "2a", 0, 0, 0], ["Np", "2d", 0, 0.5, 0.5], ["Br", "4i", 0.2675, 0, 0.7354], ["Br", "8j", 0.2646, 0.3321, 0.7598]], "relaxed_in": "r²SCAN+rVV10", "starting_structure": "a calculated one from the Alexandria database"}, "values": {"sites": {"Ag": {"Vzz_1e21_V_per_m2": -2.99, "asymmetry": 0.34}, "Np": {"Vzz_1e21_V_per_m2": null}, "Br1": {"Vzz_1e21_V_per_m2": 16.1, "asymmetry": 0.33, "Vzz_axis": "towards a neighbouring Np", "isotope": "79Br", "quadrupole_coupling_size_MHz": 120, "highest_NQR_line_MHz": 61.0}, "Br2": {"Vzz_1e21_V_per_m2": 24.4, "asymmetry": 0.85, "Vzz_axis": "towards a neighbouring Ag", "isotope": "79Br", "quadrupole_coupling_size_MHz": 182, "highest_NQR_line_MHz": 101}}}, "ground_state": {"method": "r²SCAN+rVV10", "program": "dft", "energy_above_hull_meV_per_atom": 1, "magnetic_order": "ferrimagnetic"}, "notes_on_the_results": {"notes": ["In 10²¹ V/m², Vzz comes out as +10.5 (asymmetry 0.38) at Np. That isn't given as a value, since the f shell may be partly filled, and this calculation can't be relied on for which of its orbitals are filled.", "By Löwdin's projections, Br1's p orbital along the axis of Vzz holds 1.66 electrons, and the two across it 1.82 each on average; Br2's p orbital along the axis of Vzz holds 1.65 electrons, and the two across it 1.80 each on average. These counts move charge from anions to cations, so they compare only between sites with like neighbours, and to about 0.03 electron. In our tests an imbalance of under 0.2 electron followed the gradient poorly.", "Where the asymmetry is near 1, Vzz's sign and axis say little."]}, "run_times": {"this_property": ["r²SCAN+rVV10 single point with electric field gradients (8 atoms, 180 k-points, spin-polarised): 32 s on 16 vCPUs (AMD EPYC).", "r²SCAN+rVV10 single point (8 atoms, 180 k-points, spin-polarised): 34 s on 16 vCPUs (AMD EPYC).", "Together these used 18 vCPU-minutes."]}}